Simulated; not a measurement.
{"formula": "BaBe2Si2O7", "space_group": "Pnma", "property": "spin–orbit splittings at the band edges", "method": {"name": "r²SCAN with spin–orbit coupling", "program": "dft", "known_error": "In our tests on 11 semiconductors with no atom heavier than tellurium, r²SCAN's split-off energies were typically 5% under the measured ones (in Carrier and Wei, arXiv:cond-mat/0403409), while its gaps are usually too narrow, and its spin splittings have had only one test against measurement (Sakano et al., arXiv:1205.3005)."}, "notes": ["The bands, and so the gap, were made self-consistent with spin–orbit coupling, with no atom moved.", "The crystal has an inversion, which with time reversal keeps every level twofold, so no band's spins are split.", "Coordinates of k are in the reciprocal axes of the conventional cell.", "The remaining notes are on the crystal's structure and ground state.", "The gap in r²SCAN is typically 20 to 30% too narrow, by our tests."], "values": {"r²SCAN_gap_without_the_coupling_eV": 6.58, "r²SCAN_gap_with_the_coupling_eV": 6.58, "valence_top_at": "near k = (0, 0, 0.25)", "conduction_bottom_at": "Γ", "valence_spin_splitting_meV": 0, "valence_spin_splitting_coefficient_α_eV_Å": 0, "conduction_spin_splitting_meV": 0, "conduction_spin_splitting_coefficient_α_eV_Å": 0}, "structure": {"cell": {"a": 9.812, "b": 11.677, "c": 4.676}, "sites": [["Ba", "4c", 0.1517, 0.25, 0.2492], ["Be", "8d", 0.1627, 0.0007, 0.7013], ["Si", "8d", 0.0884, 0.6217, 0.199], ["O", "4c", 0.3548, 0.25, 0.7937], ["O", "8d", 0.0702, 0.1143, 0.7172], ["O", "8d", 0.108, 0.6126, 0.857], ["O", "8d", 0.1878, 0.5292, 0.3571]], "relaxed_in": "r²SCAN", "starting_structure": "a measured one from the Crystallography Open Database"}, "ground_state": {"method": "r²SCAN", "program": "dft", "energy_above_hull_meV_per_atom": 0, "magnetic_order": "none"}, "notes_on_the_results": {"notes": ["Without the coupling, neither edge is a threefold level that lies clear of the other bands, so no split-off energy is given."]}, "run_times": {"this_property": ["r²SCAN+SOC single point with band energies (48 atoms, 16 k-points, with a search for the band edges over many further k-points): 38 s on 16 vCPUs (AMD EPYC)."]}}